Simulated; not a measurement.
{"formula": "CsTi2(PO3F)2(PO4)F2", "space_group": "P2/c", "property": "phonon spectrum", "method": {"name": "harmonic phonons by finite displacements in r²SCAN", "program": "Our DFT code for the forces and phonopy 4.13 for the interpolation, with our own scripts for the force constants and sums", "known_error": "In our tests of r²SCAN, 11 of 136 crystals with a measured structure had an imaginary mode, and in 7 crystals whose lowest mode was at 20i to 73i cm⁻¹, VASP's lay within 9 cm⁻¹ of it."}, "notes": ["The force constants are from frozen waves at 8 distinct wavevectors, on a superlattice that is at least 16 Å across.", "The LO–TO splitting is from Born charges and ε∞ found by perturbation theory in our DFT code with r²SCAN.", "The optical frequencies at Γ are without the shift of the longitudinal modes.", "The zone's boundary is listed only where a wave doubles the cell.", "The dispersion's lines are in the reciprocal axes of the conventional cell, and run from Γ up to the wave that doubles the primitive cell. A point with * is interpolated, which is least sure for the lowest branches, and can make a real mode imaginary. At ζ = 0 the longitudinal modes have their shift for that direction. Only the lowest and the highest modes are listed, and … stands for the rest.", "A negative frequency is an imaginary one.", "Wavevectors q are in the reciprocal axes of the conventional cell.", "The remaining notes are on the crystal's structure and ground state.", "In a wide-gap oxide of Ti, V, Nb, Ta, Mo or W, the gap in r²SCAN is typically 0 to 15% below the measured edge of absorption, by our tests."], "caution": "Some of these results are doubtful; see the notes after them.", "structure": {"cell": {"a": 8.579, "b": 8.425, "c": 8.795, "beta": 93.87}, "sites": [["Cs", "2e", 0, 0.1001, 0.25], ["Ti", "4g", 0.3403, 0.2451, 0.9618], ["P", "2f", 0.5, 0.0404, 0.25], ["P", "4g", 0.3057, 0.3929, 0.5996], ["O", "4g", 0.2702, 0.4345, 0.0654], ["O", "4g", 0.3068, 0.3586, 0.7677], ["O", "4g", 0.4073, 0.0616, 0.8556], ["O", "4g", 0.3818, 0.1435, 0.1561], ["O", "4g", 0.4434, 0.3284, 0.5218], ["F", "4g", 0.1404, 0.1682, 0.9486], ["F", "4g", 0.1623, 0.3001, 0.5257]], "relaxed_in": "r²SCAN", "starting_structure": "a calculated one from the Materials Project"}, "values": {"has_imaginary_modes": true, "most_imaginary_frequency_cm-1": -21, "most_imaginary_at": "q = (1/2, 0, 0)", "highest_frequency_cm-1": 1288, "optical_frequencies_at_gamma_cm-1": [-19, 31, 37, 38, 46, 54, 59, 60, 66, 73, 83, 90, 92, 94, 102, 110, 118, 125, 128, 130, 141, 148, 150, 152, 153, 155, 158, 173, 185, 189, 195, 198, 199, 205, 213, 220, 220, 225, 225, 242, 245, 248, 257, 268, 272, 273, 273, 276, 282, 287, 296, 298, 304, 314, 328, 344, 347, 351, 361, 367, 368, 388, 389, 395, 402, 412, 414, 432, 433, 447, 459, 483, 490, 498, 511, 544, 545, 550, 565, 567, 575, 575, 577, 583, 587, 590, 598, 608, 617, 626, 634, 650, 652, 858, 862, 867, 878, 989, 994, 1005, 1017, 1033, 1045, 1068, 1068, 1080, 1085, 1087, 1087, 1092, 1100, 1110, 1111, 1117, 1239, 1241, 1252], "highest_longitudinal_frequency_at_gamma_cm-1": 1288, "frequencies_at_zone_boundary_cm-1": {"q = (1/2, 0, 0)": [-21, 24, 28, 32, 37, 39, 43, 46, 49, 52, 65, 68, 69, 82, 90, 96, 96, 101, 107, 118, 126, 128, 134, 139, 150, 151, 152, 156, 157, 165, 171, 181, 189, 192, 194, 198, 203, 215, 217, 221, 226, 229, 245, 246, 247, 254, 267, 271, 272, 273, 277, 282, 286, 296, 297, 304, 315, 326, 348, 348, 350, 360, 368, 368, 387, 391, 395, 407, 412, 413, 432, 433, 445, 455, 488, 490, 498, 510, 544, 545, 548, 565, 568, 578, 580, 585, 591, 592, 596, 609, 618, 622, 628, 641, 654, 662, 862, 865, 865, 882, 989, 995, 1006, 1017, 1033, 1050, 1068, 1068, 1081, 1086, 1087, 1087, 1100, 1108, 1110, 1110, 1120, 1241, 1251, 1271], "q = (0, 1/2, 0)": [-10, 22, 33, 34, 36, 36, 42, 44, 52, 58, 63, 68, 70, 75, 75, 90, 98, 104, 113, 124, 128, 131, 134, 136, 150, 152, 156, 162, 162, 176, 177, 178, 189, 189, 190, 193, 213, 213, 219, 222, 225, 241, 245, 246, 247, 254, 257, 265, 279, 279, 282, 283, 285, 289, 292, 298, 331, 334, 344, 347, 355, 356, 376, 387, 387, 390, 402, 412, 416, 427, 433, 435, 449, 466, 482, 491, 500, 510, 547, 553, 565, 565, 568, 575, 577, 577, 580, 589, 597, 606, 611, 622, 623, 629, 650, 651, 858, 861, 872, 875, 990, 994, 1005, 1033, 1036, 1058, 1074, 1080, 1081, 1090, 1090, 1092, 1102, 1103, 1110, 1112, 1170, 1244, 1247, 1265], "q = (1/2, 1/2, 0)": [14, 20, 27, 33, 35, 39, 42, 52, 53, 55, 67, 69, 69, 73, 75, 88, 94, 99, 112, 126, 129, 134, 137, 140, 150, 156, 157, 164, 169, 173, 177, 178, 187, 188, 189, 190, 213, 217, 217, 221, 227, 239, 243, 247, 247, 251, 258, 265, 278, 280, 281, 284, 285, 290, 292, 300, 327, 333, 344, 344, 354, 356, 377, 385, 388, 390, 406, 406, 412, 424, 431, 432, 437, 455, 486, 492, 498, 510, 549, 555, 560, 563, 567, 576, 580, 581, 594, 597, 599, 600, 612, 620, 624, 628, 653, 666, 859, 864, 867, 872, 989, 994, 1006, 1033, 1037, 1055, 1073, 1073, 1082, 1085, 1091, 1091, 1103, 1105, 1110, 1112, 1164, 1236, 1251, 1259], "q = (1/2, 1/2, 1/2)": [21, 21, 36, 36, 38, 38, 49, 49, 60, 60, 72, 72, 83, 83, 88, 88, 92, 92, 97, 97, 110, 110, 140, 140, 147, 147, 161, 161, 165, 165, 172, 172, 188, 188, 202, 202, 208, 208, 213, 213, 230, 230, 238, 238, 258, 258, 267, 267, 279, 279, 293, 293, 303, 303, 307, 307, 326, 326, 334, 334, 350, 350, 381, 381, 392, 392, 397, 397, 414, 414, 430, 430, 449, 449, 487, 487, 506, 506, 550, 550, 560, 560, 575, 575, 582, 582, 586, 586, 598, 598, 614, 614, 626, 626, 668, 668, 859, 859, 871, 871, 996, 996, 1019, 1019, 1037, 1037, 1074, 1074, 1089, 1089, 1093, 1093, 1094, 1094, 1110, 1110, 1209, 1209, 1258, 1258], "q = (0, 0, 1/2)": [25, 25, 33, 33, 39, 39, 44, 44, 52, 52, 64, 64, 74, 74, 82, 82, 98, 98, 114, 114, 128, 128, 141, 141, 153, 153, 154, 154, 159, 159, 185, 185, 195, 195, 199, 199, 212, 212, 219, 219, 233, 233, 239, 239, 254, 254, 267, 267, 268, 268, 284, 284, 287, 287, 299, 299, 323, 323, 347, 347, 368, 368, 388, 388, 390, 390, 403, 403, 421, 421, 430, 430, 458, 458, 486, 486, 504, 504, 558, 558, 558, 558, 573, 573, 578, 578, 587, 587, 593, 593, 620, 620, 628, 628, 652, 652, 863, 863, 870, 870, 994, 994, 1027, 1027, 1033, 1033, 1069, 1069, 1085, 1085, 1096, 1096, 1099, 1099, 1110, 1110, 1212, 1212, 1263, 1263], "q = (0, 1/2, 1/2)": [28, 28, 35, 35, 39, 39, 40, 40, 68, 68, 74, 74, 82, 82, 85, 85, 88, 88, 98, 98, 112, 112, 137, 137, 147, 147, 159, 159, 166, 166, 168, 168, 187, 187, 203, 203, 210, 210, 215, 215, 228, 228, 238, 238, 258, 258, 269, 269, 279, 279, 293, 293, 302, 302, 308, 308, 325, 325, 338, 338, 351, 351, 381, 381, 391, 391, 399, 399, 415, 415, 430, 430, 455, 455, 485, 485, 506, 506, 552, 552, 558, 558, 573, 573, 577, 577, 590, 590, 591, 591, 618, 618, 622, 622, 660, 660, 863, 863, 869, 869, 996, 996, 1019, 1019, 1038, 1038, 1074, 1074, 1087, 1087, 1093, 1093, 1098, 1098, 1110, 1110, 1208, 1208, 1262, 1262], "q = (1/2, 0, 1/2)": [32, 32, 34, 34, 38, 38, 46, 46, 49, 49, 66, 66, 74, 74, 79, 79, 98, 98, 119, 119, 129, 129, 141, 141, 152, 152, 157, 157, 160, 160, 184, 184, 193, 193, 198, 198, 210, 210, 221, 221, 233, 233, 242, 242, 251, 251, 265, 265, 267, 267, 283, 283, 287, 287, 298, 298, 325, 325, 348, 348, 365, 365, 389, 389, 390, 390, 403, 403, 411, 411, 430, 430, 442, 442, 487, 487, 503, 503, 555, 555, 559, 559, 574, 574, 581, 581, 596, 596, 607, 607, 617, 617, 624, 624, 660, 660, 859, 859, 872, 872, 994, 994, 1024, 1024, 1035, 1035, 1068, 1068, 1089, 1089, 1094, 1094, 1095, 1095, 1110, 1110, 1202, 1202, 1264, 1264]}, "dispersion_cm-1": {"(ζ, 0, 0)": {"ζ = 0": [-19, 0, 0, 0, 31, 37, 38, 54, 59, 60, 62, 66, 73, 83, 90, 92, 94, "…", 1111, 1117, 1241, 1252, 1271], "ζ = 1/4*": [-21, 18, 18, 28, 30, 38, 40, 46, 54, 57, 66, 67, 71, 82, 91, 94, "…", 1111, 1119, 1241, 1251, 1271], "ζ = 1/2": [-21, 24, 28, 32, 37, 39, 43, 46, 49, 52, 65, 68, 69, 82, 90, "…", 1110, 1120, 1241, 1251, 1271]}, "(0, ζ, 0)": {"ζ = 0": [-19, 0, 0, 0, 32, 37, 38, 47, 54, 60, 60, 66, 73, 83, 90, 92, 94, "…", 1117, 1160, 1239, 1252, 1267], "ζ = 1/4*": [-16, 19, 30, 33, 36, 39, 43, 45, 49, 51, 60, 66, 71, 78, 82, "…", 1114, 1166, 1241, 1250, 1266], "ζ = 1/2": [-10, 22, 33, 34, 36, 36, 42, 44, 52, 58, 63, 68, 70, 75, 75, "…", 1112, 1170, 1244, 1247, 1265]}, "(0, 0, ζ)": {"ζ = 0": [-19, 0, 0, 0, 31, 37, 38, 47, 54, 59, 62, 66, 73, 83, 90, 92, 94, "…", 1117, 1183, 1241, 1252, 1264], "ζ = 1/4*": [18, 18, 29, 32, 36, 38, 39, 43, 51, 55, 58, 70, 71, 76, 86, "…", 1112, 1193, 1229, 1258, 1264], "ζ = 1/2": [25, 25, 33, 33, 39, 39, 44, 44, 52, 52, 64, 64, 74, 74, 82, 82, 98, 98, 114, 114, 128, 128, 141, 141, 153, 153, 154, 154, 159, 159, "…", 1096, 1096, 1099, 1099, 1110, 1110, 1212, 1212, 1263, 1263]}}, "density_of_states": {"bin_width_cm-1": 100, "percent_of_modes": [14, 14, 16, 10, 8, 11, 6, 0, 3, 1, 10, 3, 3], "percent_imaginary": 0.3}, "mean_frequency_cm-1": null, "zero_point_energy_meV_per_atom": null, "vibrational_entropy_J_per_K_mol_atoms": null, "isochoric_heat_capacity_J_per_K_mol_atoms": null}, "ground_state": {"method": "r²SCAN", "program": "our DFT code", "energy_above_hull_meV_per_atom": 0, "magnetic_order": "none"}, "notes_on_the_results": {"notes": ["There are imaginary modes at 3 of the 8 wavevectors that were calculated. The lowest calculated mode is 21i cm⁻¹ at q = (1/2, 0, 0). It has 51% of its kinetic energy on O, 29% on F and 12% on Cs. So the crystal would probably distort at 0 K, unless zero-point motion prevents it. Heat can make such a structure stable, which harmonic phonons can't show.", "The sums over the modes don't count as values, since they need every mode to be real. With every imaginary mode, which is 0.3% of all, taken as a real one of the same size, the sums over the zone give a mean frequency of 451 cm⁻¹, a zero-point energy of 83.9 meV per atom, and at 298 K an entropy of 20.8 and a heat capacity of 17.1 J/(K·mol of atoms). The lowest gap in the spectrum runs from 511 to 543 cm⁻¹."]}, "run_times": {"this_property": ["Our DFT code, r²SCAN single point, 276 runs: from 12 s (40 atoms, 32 k-points) to 2.8 min (80 atoms, 16 k-points) on 16 vCPUs, summing to 3.9 h.", "Our DFT code, r²SCAN DFPT permittivity and Born charges with their ground state (40 atoms, 3×3×3 k-mesh, further k-points of its own for the field's response): 25 s on 16 vCPUs (AMD EPYC).", "phonopy, phonon spectrum and thermal properties from given force constants (40 atoms): 33 s on 4 vCPUs (Intel Xeon).", "phonopy, phonon density of states from given force constants (40 atoms): 4 s on 4 vCPUs (Intel Xeon).", "phonopy, phonon dispersion from given force constants (40 atoms): 2 s on 4 vCPUs (Intel Xeon).", "Together these used 63 vCPU-hours."]}}